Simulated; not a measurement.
{"material": "amorphous SiO₂/largely crystalline HfO₂ with an oxide layer of 50% Pb and 50% Ti", "family": "dipole layers between amorphous silica and largely crystalline hafnia", "design": {"dopant": "Ti", "codopant": "Pb", "share": 50}, "added_cations_1e14_per_cm2": {"Pb": 3.63, "Ti": 3.63}, "method": "Learned potentials made this structure. NEP89 quenched the two films, and PET-MAD relaxed them, and then, with every mass set to 25 u, melted the middle of the stack at 5000 K, held it at 3200 K for 4.5 ps, cooled it to 1400 K in 9 ps and then to 100 K, and relaxed it. r²SCAN at 500 eV (PAW, Γ point, dipole correction) then relaxed it for up to 12 steps, towards 0.12 eV/Å. Atoms tagged 0 stayed where the potentials put them, and those tagged 2 moved as one body. The undoped stacks' and crystalline oxides' values were calculated beforehand in the DFT code, with the same PAW files. A threshold shift is the vacuum step of a blank, which is the same stack with a layer of HfO₂, less this stack's.", "check_against_measurements": "This method missed its check: for six elements, differences between mean shifts were 0.32 V off, where 0.25 was allowed and predicting no change gives 0.44. That supports a large change's direction, and not its size. The other quantities are unchecked. No measured shift was compared for Pb. Measured with Ti alone, in other stacks: about +0.25 V for 1 nm of its oxide (Maeng et al., Applied Physics Letters 96, 082905, 2010).", "limits": "There is no silicon channel, gate metal or fixed charge, and the layer was put at the interface by hand. The potentials have no explicit long-range electrostatics. PET-MAD's energies favour large dipoles more than r²SCAN's do, so it probably exaggerates differences between layers. The slab's free faces can set its gap. The melt's height is fixed by an assumed volume for each oxide, which the added thickness mostly repeats.", "note": "This is one small glass. Its step scatters from glass to glass by 0.6 to 1.2 V, depending on the layer, so only the mean of many is a prediction. A state's shares are as the DFT code divides it among the atoms, and another division would give other shares.", "zero_of_the_shifts": "The blank only adds HfO₂ to HfO₂, which should shift nothing, yet its vacuum step lies 0.26 ± 0.05 V from that of the stack with no layer, for an unknown cause. So the zero of these shifts is unsure by about that much, and those from the blank were mostly more negative than the measured ones.", "threshold_shift_of_all_cells_V": {"mean": -0.456, "standard_error": 0.061, "cells": 127, "mean_from_the_stack_with_no_layer": -0.196}, "r2SCAN": {"vacuum_step_hafnia_less_silica_eV": -0.049, "slab_gap_eV": 3.213, "highest_filled_state_shares": {"Si": 0.0, "O": 0.94, "Hf": 0.06, "Ti": 0.0, "Pb": 0.0}, "lowest_empty_state_shares": {"Si": 0.01, "O": 0.31, "Hf": 0.02, "Ti": 0.26, "Pb": 0.4}, "threshold_shift_V": -0.348, "largest_force_left_eV_per_angstrom": 0.116, "dopants": {"Pb": {"effective_coordination_number": 2.76, "oxygen_bond_angstrom": 2.337, "share_of_its_oxygens_on_Si": 0.42, "share_of_its_oxygens_on_Hf": 0.58}, "Ti": {"effective_coordination_number": 4.42, "oxygen_bond_angstrom": 1.862, "share_of_its_oxygens_on_Si": 0.24, "share_of_its_oxygens_on_Hf": 0.65}}, "Si_O_Si_bridges": 42, "oxygens_on_one_Si": 12, "O_O_bonds": 0}, "structure_from_the_learned_potentials": {"cell_angstrom": [10.5, 10.5, 30.0], "elements": "Si O O Si Si Si Si O O Si Si O Si O O O O O O Si O O Si O O O O Si O Si O Si O O O O O O Si O O O Si O Si O Si Si O Si O Si Si O O Si O O O O O O O Si O Si O O O O O O O O O O Hf O O O O O O Hf Hf O Hf Hf Hf Hf O Hf O O Hf Hf Hf O O O O O O Hf Hf O O O O O O O Hf O O Hf O O O O O Hf O Hf O O O O O O O Hf O Hf O Hf Hf O O O Hf O Hf Hf O O O Ti O O O O O Pb Pb O O Ti O Ti O Ti Pb Pb", "tags": "11100111110010101000110110011010100010101011100001110010100110110111010111121121121111111211121121112122112111212211122121112212122112112111221111111111111111111111", "positions_angstrom": [[2.474, 2.175, 16.97], [5.196, 5.269, 10.02], [1.472, 8.861, 10.192], [3.596, 3.694, 6.443], [5.059, 10.08, 8.263], [8.132, 4.289, 11.903], [2.964, 6.623, 11.462], [10.276, 9.739, 12.154], [2.665, 4.57, 13.815], [0.016, 6.481, 15.079], [6.963, 6.134, 8.031], [6.933, 4.547, 8.321], [10.448, 9.327, 10.625], [4.485, 0.013, 5.053], [6.535, 4.532, 12.191], [4.47, 0.942, 7.567], [3.392, 2.043, 13.311], [0.477, 1.61, 7.71], [4.698, 9.013, 7.116], [1.615, 8.083, 6.902], [3.581, 8.091, 11.341], [9.988, 5.907, 9.21], [4.222, 6.594, 6.396], [1.128, 4.16, 11.686], [8.265, 3.588, 10.444], [10.227, 4.294, 7.052], [6.672, 10.283, 8.43], [2.956, 9.394, 10.601], [2.513, 7.27, 18.259], [5.058, 1.201, 6.05], [4.41, 5.644, 16.89], [3.952, 9.093, 5.652], [10.04, 10.476, 9.551], [4.401, 7.62, 5.116], [2.312, 8.982, 5.693], [0.42, 6.954, 6.83], [1.726, 6.618, 12.528], [8.428, 6.353, 7.328], [4.622, 3.803, 9.51], [5.656, 6.439, 7.139], [9.922, 7.712, 14.21], [4.059, 3.789, 7.991], [3.213, 3.196, 14.39], [3.393, 3.414, 10.497], [7.281, 3.262, 9.227], [4.502, 2.638, 5.599], [7.608, 0.792, 7.531], [0.862, 3.185, 7.527], [8.03, 2.126, 8.402], [8.866, 6.624, 10.16], [8.913, 8.085, 17.652], [2.023, 4.264, 10.314], [9.959, 5.845, 7.569], [2.048, 3.235, 6.427], [8.541, 10.43, 14.689], [10.395, 0.1, 7.964], [7.375, 6.812, 9.476], [1.39, 3.783, 8.954], [3.802, 5.15, 5.795], [4.112, 9.794, 9.541], [3.529, 3.254, 17.627], [8.996, 0.065, 7.102], [2.423, 5.851, 10.152], [5.607, 5.717, 11.567], [0.916, 9.347, 7.703], [1.394, 5.095, 12.991], [5.818, 2.725, 9.71], [9.392, 8.099, 10.487], [6.688, 1.162, 6.215], [8.76, 3.397, 13.039], [2.917, 7.122, 7.311], [8.774, 5.812, 11.595], [3.799, 10.106, 21.046], [1.345, 3.64, 20.38], [6.511, 1.794, 20.106], [6.749, 0.315, 24.947], [8.18, 8.297, 19.475], [1.992, 9.277, 14.432], [8.679, 6.092, 23.307], [9.09, 7.618, 21.193], [5.987, 4.228, 20.287], [9.943, 4.051, 22.566], [4.674, 8.981, 18.792], [7.787, 6.461, 16.853], [10.438, 9.807, 14.165], [9.503, 5.861, 16.144], [4.824, 2.95, 19.17], [5.508, 6.2, 20.283], [0.196, 2.405, 21.64], [5.276, 5.892, 23.816], [10.069, 5.63, 19.961], [5.609, 2.448, 22.073], [0.016, 9.667, 16.271], [3.589, 9.483, 23.775], [5.708, 10.259, 20.112], [10.344, 6.011, 21.925], [7.615, 7.67, 22.601], [3.919, 2.408, 20.885], [7.147, 9.829, 18.649], [1.36, 4.836, 17.567], [6.661, 4.893, 24.791], [1.126, 2.076, 17.862], [0.381, 7.593, 23.071], [5.509, 9.934, 23.756], [2.88, 8.556, 19.874], [6.572, 8.387, 20.851], [7.423, 2.758, 22.857], [6.316, 6.093, 22.079], [6.818, 5.088, 15.736], [3.884, 7.281, 21.22], [2.001, 2.555, 22.692], [1.406, 6.945, 15.756], [2.753, 0.627, 22.519], [6.074, 7.962, 23.927], [9.509, 9.814, 19.994], [8.175, 9.736, 16.58], [8.729, 3.968, 17.966], [6.394, 0.347, 22.14], [4.635, 4.179, 22.794], [6.232, 3.088, 17.616], [3.522, 6.623, 24.319], [2.844, 4.131, 21.643], [3.814, 8.783, 16.353], [0.276, 0.504, 18.922], [8.557, 9.349, 23.218], [9.901, 0.883, 22.662], [6.19, 0.072, 16.256], [8.913, 2.479, 24.896], [7.268, 7.984, 15.695], [1.849, 5.718, 22.284], [4.469, 1.369, 23.343], [7.922, 2.314, 18.608], [6.928, 6.625, 18.805], [8.191, 1.008, 23.777], [1.256, 8.178, 20.851], [10.275, 9.333, 21.917], [8.315, 4.134, 23.992], [9.619, 2.332, 19.832], [1.185, 0.766, 20.717], [4.716, 0.948, 18.658], [2.472, 7.751, 23.074], [1.467, 9.682, 22.823], [0.032, 4.145, 18.839], [1.805, 8.71, 16.61], [2.663, 0.083, 11.63], [6.211, 7.138, 11.946], [2.103, 2.866, 15.538], [5.435, 4.24, 16.36], [8.952, 0.942, 17.618], [0.195, 5.166, 14.059], [3.711, 5.006, 19.675], [4.724, 3.291, 14.976], [4.433, 10.131, 13.771], [4.131, 7.964, 14.278], [9.906, 2.774, 14.791], [3.174, 0.763, 16.576], [0.901, 1.059, 13.889], [2.673, 0.358, 13.408], [1.715, 9.701, 18.449], [4.656, 10.185, 17.25], [4.108, 5.754, 12.206], [2.926, 5.527, 17.991], [7.785, 8.1, 13.146], [6.043, 1.09, 14.176]]}, "structure_after_r2SCAN": {"cell_angstrom": [10.5, 10.5, 30.0], "elements": "Si O O Si Si Si Si O O Si Si O Si O O O O O O Si O O Si O O O O Si O Si O Si O O O O O O Si O O O Si O Si O Si Si O Si O Si Si O O Si O O O O O O O Si O Si O O O O O O O O O O Hf O O O O O O Hf Hf O Hf Hf Hf Hf O Hf O O Hf Hf Hf O O O O O O Hf Hf O O O O O O O Hf O O Hf O O O O O Hf O Hf O O O O O O O Hf O Hf O Hf Hf O O O Hf O Hf Hf O O O Ti O O O O O Pb Pb O O Ti O Ti O Ti Pb Pb", "tags": "11100111110010101000110110011010100010101011100001110010100110110111010111121121121111111211121121112122112111212211122121112212122112112111221111111111111111111111", "positions_angstrom": [[2.451, 2.519, 17.184], [5.215, 5.274, 10.073], [1.483, 9.033, 10.299], [3.596, 3.694, 6.443], [5.059, 10.08, 8.263], [8.152, 4.301, 11.918], [3.007, 6.686, 11.515], [10.197, 9.92, 12.18], [2.533, 4.571, 13.721], [-0.033, 6.727, 15.116], [6.963, 6.134, 8.031], [6.933, 4.547, 8.321], [10.427, 9.408, 10.682], [4.485, 0.013, 5.053], [6.559, 4.551, 12.242], [4.47, 0.942, 7.567], [3.554, 2.11, 13.687], [0.477, 1.61, 7.71], [4.698, 9.013, 7.116], [1.615, 8.083, 6.902], [3.611, 8.158, 11.369], [10.008, 5.947, 9.204], [4.222, 6.594, 6.396], [1.012, 4.317, 11.644], [8.222, 3.551, 10.475], [10.227, 4.294, 7.052], [6.672, 10.283, 8.43], [2.998, 9.49, 10.681], [2.416, 7.596, 18.458], [5.058, 1.201, 6.05], [4.345, 5.989, 17.138], [3.952, 9.093, 5.652], [9.992, 10.48, 9.537], [4.401, 7.62, 5.116], [2.312, 8.982, 5.693], [0.42, 6.954, 6.83], [1.737, 6.72, 12.538], [8.428, 6.353, 7.328], [4.597, 3.831, 9.533], [5.656, 6.439, 7.139], [9.866, 7.932, 14.191], [4.059, 3.789, 7.991], [3.182, 3.4, 14.563], [3.35, 3.481, 10.52], [7.259, 3.255, 9.235], [4.502, 2.638, 5.599], [7.608, 0.792, 7.531], [0.862, 3.185, 7.527], [8.03, 2.126, 8.402], [8.889, 6.652, 10.177], [8.88, 8.484, 17.864], [1.982, 4.347, 10.318], [9.959, 5.845, 7.569], [2.048, 3.235, 6.427], [8.617, 10.82, 14.797], [10.395, 0.1, 7.964], [7.402, 6.831, 9.466], [1.39, 3.783, 8.954], [3.802, 5.15, 5.795], [4.122, 9.833, 9.556], [3.473, 3.614, 17.86], [8.996, 0.065, 7.102], [2.464, 5.916, 10.187], [5.649, 5.748, 11.616], [0.916, 9.347, 7.703], [1.274, 5.226, 12.981], [5.785, 2.733, 9.708], [9.438, 8.112, 10.573], [6.688, 1.162, 6.215], [8.815, 3.448, 13.067], [2.917, 7.122, 7.311], [8.808, 5.79, 11.567], [3.729, 10.455, 21.248], [1.287, 3.987, 20.61], [6.454, 2.178, 20.337], [6.698, 0.671, 25.17], [8.13, 8.699, 19.687], [1.989, 9.453, 14.494], [8.628, 6.448, 23.53], [9.033, 7.972, 21.407], [5.944, 4.631, 20.467], [9.892, 4.407, 22.789], [4.624, 9.327, 18.994], [7.779, 6.869, 17.032], [10.441, 10.004, 14.203], [9.437, 6.224, 16.233], [4.798, 3.317, 19.389], [5.483, 6.591, 20.482], [0.141, 2.769, 21.879], [5.226, 6.248, 24.04], [9.979, 5.943, 20.18], [5.552, 2.817, 22.309], [-0.02, 9.839, 16.296], [3.539, 9.839, 23.998], [5.659, 10.625, 20.35], [10.289, 6.367, 22.142], [7.565, 8.026, 22.824], [3.883, 2.774, 21.105], [7.122, 10.275, 18.932], [1.288, 5.177, 17.805], [6.611, 5.249, 25.014], [1.112, 2.401, 18.083], [0.331, 7.948, 23.294], [5.458, 10.29, 23.98], [2.811, 8.909, 20.077], [6.518, 8.745, 21.064], [7.372, 3.114, 23.08], [6.246, 6.467, 22.293], [6.738, 5.515, 15.959], [3.835, 7.648, 21.402], [1.95, 2.911, 22.915], [1.35, 7.201, 15.825], [2.703, 0.982, 22.742], [6.024, 8.318, 24.15], [9.488, 10.177, 20.242], [8.219, 10.094, 16.68], [8.702, 4.208, 18.149], [6.344, 0.703, 22.362], [4.584, 4.534, 23.016], [6.191, 3.426, 17.822], [3.472, 6.979, 24.542], [2.79, 4.487, 21.866], [3.708, 9.126, 16.533], [0.26, 0.863, 19.189], [8.507, 9.705, 23.441], [9.851, 1.239, 22.885], [6.18, 0.402, 16.467], [8.863, 2.835, 25.119], [7.289, 8.367, 15.843], [1.799, 6.074, 22.507], [4.419, 1.725, 23.566], [7.882, 2.571, 18.801], [6.904, 7.023, 18.99], [8.14, 1.363, 24.0], [1.212, 8.522, 21.075], [10.219, 9.684, 22.165], [8.265, 4.49, 24.215], [9.556, 2.641, 20.064], [1.181, 1.145, 20.95], [4.694, 1.295, 18.869], [2.422, 8.106, 23.298], [1.417, 10.038, 23.046], [-0.038, 4.461, 19.066], [1.725, 8.917, 16.827], [2.816, 0.19, 11.732], [6.341, 7.151, 11.95], [2.071, 3.166, 15.732], [5.393, 4.606, 16.577], [8.984, 1.228, 17.798], [0.137, 5.402, 14.11], [3.644, 5.368, 19.916], [4.65, 3.753, 15.151], [4.485, 10.194, 13.912], [4.055, 8.09, 14.573], [9.89, 2.818, 14.857], [3.198, 1.136, 16.786], [0.968, 1.227, 13.943], [2.75, 0.443, 13.529], [1.622, 10.02, 18.612], [4.625, 10.527, 17.472], [4.165, 5.849, 12.278], [2.865, 5.834, 18.239], [7.683, 8.362, 13.167], [5.94, 1.334, 14.328]]}, "run_times": ["melt and quench of 2 cells with the learned potential PET-MAD, 64 runs (164 atoms): 3,334 to 6,077 s each on 4 vCPUs (AMD EPYC).", "r²SCAN relaxation, 127 runs (164 atoms): 115 to 1,108 s each on 16 vCPUs (AMD EPYC, Intel Xeon).", "HSE06 single point, 4 runs (164 atoms): 477 to 693 s each on 16 vCPUs (AMD EPYC)."]}